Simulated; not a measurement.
{"formula": "C3H4N2OS", "space_group": "P2_1/c", "property": "spin–orbit splittings at the band edges", "method": {"name": "r²SCAN with spin–orbit coupling", "program": "dft", "known_error": "In our tests on 11 semiconductors with no atom heavier than tellurium, r²SCAN's split-off energies were typically 5% under the measured ones (in Carrier and Wei, arXiv:cond-mat/0403409), while its gaps are usually too narrow, and its spin splittings have had only one test against measurement (Sakano et al., arXiv:1205.3005)."}, "notes": ["The bands, and so the gap, were made self-consistent with spin–orbit coupling, with no atom moved.", "The crystal has an inversion, which with time reversal keeps every level twofold, so no band's spins are split.", "Coordinates of k are in the reciprocal axes of the conventional cell.", "The remaining notes are on the crystal's structure and ground state.", "In a crystal of molecules, the gap in r²SCAN+rVV10 was typically 35 to 45% narrower than by G₀W₀ in our tests."], "caution": "The crystal's structure or ground state is in some doubt; see the notes after the results.", "structure": {"cell": {"a": 3.846, "b": 8.927, "c": 13.296, "beta": 103.2}, "sites": [["C", "4e", 0.0546, 0.1514, 0.2146], ["C", "4e", 0.1394, 0.7875, 0.4531], ["C", "4e", 0.2003, 0.1923, 0.7059], ["H", "4e", 0.0953, 0.6497, 0.2251], ["H", "4e", 0.2216, 0.5662, 0.0727], ["H", "4e", 0.2692, 0.0685, 0.2331], ["H", "4e", 0.4193, 0.7455, 0.1017], ["O", "4e", 0.4162, 0.136, 0.7795], ["N", "4e", 0.0763, 0.1235, 0.6139], ["N", "4e", 0.2823, 0.671, 0.0486], ["S", "4e", 0.2312, 0.6103, 0.4088]], "relaxed_in": "r²SCAN+rVV10", "starting_structure": "a measured one from the Crystallography Open Database"}, "values": {"r²SCAN_gap_without_the_coupling_eV": 3.92, "r²SCAN_gap_with_the_coupling_eV": 3.92, "valence_top_at": "Γ", "conduction_bottom_at": "near k = (0.42, 0, 0.08)", "valence_spin_splitting_meV": 0, "valence_spin_splitting_coefficient_α_eV_Å": 0, "conduction_spin_splitting_meV": 0, "conduction_spin_splitting_coefficient_α_eV_Å": 0}, "ground_state": {"method": "r²SCAN+rVV10", "program": "dft", "energy_above_hull_meV_per_atom": 129, "magnetic_order": "none"}, "notes_on_the_results": {"notes": ["Without the coupling, neither edge is a threefold level that lies clear of the other bands, so no split-off energy is given.", "The remaining notes are on the crystal's structure and ground state.", "Another structure of this formula, a measured one (COD 1551803) in space group P-1, made of separate C₃H₄ON₂S molecules whose atoms are bonded differently, lies 8 meV per atom below the crystal."]}, "run_times": {"this_property": ["r²SCAN single point (44 atoms, 20 k-points): 20 s on 4 vCPUs (Intel Xeon).", "r²SCAN single point (44 atoms, 84 k-points): 8 s on 16 vCPUs (AMD EPYC).", "r²SCAN single point with band energies, 2 runs (44 atoms, 20 k-points): 21 s (bands at 21 k-points) and 40 s (bands at 81 k-points) on 16 vCPUs (Intel Xeon).", "r²SCAN+SOC single point with band energies (44 atoms, 20 k-points, with a search for the band edges over many further k-points): 17 s on 16 vCPUs (AMD EPYC).", "Together these used 24 vCPU-minutes."]}}